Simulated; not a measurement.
{"formula": "Ag2SiTe3", "space_group": "Cmc2_1", "property": "lattice thermal conductivity", "of": {"temperature_K": 600}, "method": {"name": "the phonons' Boltzmann equation with three-phonon, four-phonon and isotope scattering, and wave-like tunnelling between branches, on forces from r²SCAN+rVV10", "program": "The DFT code, phono3py 4.13 and FourPhonon 1.3, with our own scripts for the force constants", "known_error": "In our tests near 300 K, some in PBEsol, crystals that were too anharmonic for this method or had imaginary modes came out at 0.3 to 4 times the measured value."}, "notes": ["The crystal is taken as perfectly ordered, and any mixing of its elements on one kind of site, as in a solid solution, would usually lower the conductivity, and greatly if their masses differ widely.", "An element's sites are numbered in the order in which the structure lists them.", "Wavevectors q are in the reciprocal axes of the conventional cell.", "The values leave out spin–orbit coupling.", "The remaining notes are on the crystal's structure and ground state.", "r²SCAN+rVV10 puts Cu's and Ag's filled d levels too high, so such a compound's gap is typically 0.6 to 1.1 eV too narrow, and can close."], "caution": "Some of these results are doubtful; see the notes after them.", "values": {"conductivity_W_per_m_K": null}, "structure": {"cell": {"a": 13.09, "b": 7.636, "c": 7.179}, "sites": [["Ag", "8b", 0.159, 0.1581, 0], ["Si", "4a", 0, 0.3399, 0.472], ["Te", "4a", 0, 0.3473, 0.8393], ["Te", "8b", 0.1593, 0.186, 0.3817]], "relaxed_in": "r²SCAN+rVV10", "starting_structure": "a calculated one from the Alexandria database"}, "ground_state": {"method": "r²SCAN+rVV10", "program": "dft", "energy_above_hull_meV_per_atom": 22, "magnetic_order": "none"}, "notes_on_the_results": {"notes": ["The conductivity isn't settled, since in displacements as large as thermal motion's at 600 K the cubic forces are 33.0% of the harmonic ones, and we trust force constants of the lattice at rest only up to 30%. The fitted force constants give no imaginary phonon.", "Its phonons' widths are on average 16.8% of their frequencies, counting none as over 100%, where we trust this perturbation theory only up to 8%. Without four-phonon scattering, whose calculated rates are unsure once they are so high, the mean width would be 9.4%. The solution itself came to 0.32 W/(m K), as a mean over directions. That and the figures below may be far off, and count as no values. In our tests, crystals that were too anharmonic mostly came out at 0.4 to 0.9 times their measured conductivities, but CuI at 4 times. The force constants were fitted to the forces in 118 randomly displaced supercells, with Born charges found by perturbation theory with r²SCAN.", "By direction, the solution came to 0.33 W/(m K) along a, 0.32 along b and 0.31 along c.", "The heat capacity is 1.37 MJ/(m³ K). In displacements as large as classical thermal motion's, the cubic forces are 33% of the harmonic ones. The strongest bonds set that figure, which says little of a loosely held atom. Over all the modes, most of which carry little heat, the phonons' widths are on average 16.8% of their frequencies, and would be 9.4% without four-phonon scattering. Four-phonon collisions make 42% of the scattering of those that carry the heat.", "Half of the heat is carried by phonons below 17 cm⁻¹, and nine tenths below 86, in a spectrum that reaches 386 and whose widest gap runs from 154 to 270. Half is carried by free paths of over 11 nm, in modes that hold 0.29% of the heat capacity. Half is carried by phonons that are faster than 1.4 km/s, and half by those that live longer than 8.3 ps. These medians follow whichever modes still carry the heat, so more scattering can raise them.", "By frequency, in steps of 20 cm⁻¹ from zero, the shares of the heat are 60, 14, 5, 7, 8 and 1%, with 5% above 120. By branch, counted from the lowest at each wavevector, the first 6 carry 26, 29, 8, 3, 2 and 1%, and the other 30 together 30%.", "These are the 8 modes with the largest shares of the heat on this mesh of 810 wavevectors, each with its number of equivalent wavevectors, its frequency, speed and lifetime, and their joint share: branch 2 at q = (1/5, 0, 0), ×2, 8 cm⁻¹, 1.5 km/s, 77 ps, 5.2%; branch 2 at q = (1/5, 1/9, 1/9), ×8, 14 cm⁻¹, 1.6 km/s, 17 ps, 3.8%; branch 1 at q = (1/5, 0, 0), ×2, 8 cm⁻¹, 1.5 km/s, 56 ps, 3.8%; branch 2 at q = (0, 1/9, 1/9), ×4, 13 cm⁻¹, 1.7 km/s, 23 ps, 3.3%; branch 1 at q = (1/5, 1/9, 0), ×4, 10 cm⁻¹, 1.4 km/s, 32 ps, 3.1%; branch 3 at q = (1/5, 0, 0), ×2, 17 cm⁻¹, 3.1 km/s, 10.0 ps, 3.0%; branch 1 at q = (0, 1/9, 0), ×2, 7 cm⁻¹, 1.4 km/s, 51 ps, 2.8%; branch 2 at q = (0, 0, 1/9), ×2, 7 cm⁻¹, 1.3 km/s, 50 ps, 2.6%. The modes nearest Γ also stand for the longer waves that the mesh misses, so their shares, and those of the lowest frequencies, depend on the mesh. The four-phonon rates are sampled at random, so the lifetime and share of a mode that is scattered mostly that way can be far off.", "It would be 64% higher without four-phonon scattering, the same with one isotope of each element, and the same by relaxation times, which treat every collision as resisting the flow. Tunnelling between modes gives 46% of it, or 0.15 W/(m K), which is left out of the shares of the heat above. Our own correction for the longest sound waves, which phono3py's mesh samples poorly, gives 10% of the conductivity. In grains of 100 nm, whose walls scatter every phonon, it is 0.29 W/(m K), or 91% as much. That includes 0.15 W/(m K) of tunnelling, which was calculated again with the walls' scattering added to the modes' widths. Of the heat in those grains, tunnelling aside, half is carried below 19 cm⁻¹ and nine tenths below 91, and the lowest three branches carry 55%. With tunnelling, the conductivity within such a grain is 0.28 W/(m K) along a, 0.29 along b and 0.29 along c. Tunnelling isn't calculated again for the mean values without four-phonon scattering and with one isotope of each element, but is held at 0.15 W/(m K).", "By the fitted force constants, the lowest optical mode at Γ is 21 cm⁻¹, moving the atoms mostly along a, with 54% of its kinetic energy on Ag and 45% on Te (31% on Te2 and 14% on Te1); and the lowest mode of the waves that double the cell, at q = (1/2, 1/2, 0), is 15 cm⁻¹, with 52% of its kinetic energy on Ag and 47% on Te (27% on Te2 and 20% on Te1). Under 40 cm⁻¹ the fit can be off by tens of cm⁻¹, and can hide a weak instability. A mode can be low because its atoms are heavy, so these shares needn't show which atom is held most loosely.", "At 600 K its phonons are strongly damped. Heat then also shifts their frequencies, which is left out, and can change the value by a third or more.", "A separate calculation of its harmonic spectrum, by frozen waves, found no imaginary mode at its own wavevectors.", "The remaining notes are on the crystal's structure and ground state.", "Another structure of this formula, one built by analogy with a form of Ag₂SiS₃, in space group P2_1/c, lies 7 meV per atom below the crystal."]}, "run_times": {"this_property": ["Drawing of randomly displaced supercells: 1 s on 4 vCPUs (AMD EPYC).", "r²SCAN+rVV10 single point, 122 runs: from 9 s (60 atoms, 4 k-points) to 46 s (60 atoms, 2×2×2 k-mesh) on 16 vCPUs, summing to 39 min.", "r²SCAN DFPT permittivity and Born charges with their ground state (12 atoms, 72 k-points, further k-points of its own for the field's response): 2.0 min on 16 vCPUs (AMD EPYC).", "phono3py and FourPhonon, phonon Boltzmann transport with three-phonon scattering and randomly sampled four-phonon processes, after a fit of force constants to given forces (12 atoms, 810 three-phonon q-points): 4.3 min on 16 vCPUs (AMD EPYC).", "Together these used 12 vCPU-hours."]}}